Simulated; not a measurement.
{"formula": "LiIn2S3I", "space_group": "Cm", "property": "effective masses", "method": {"name": "r²SCAN+rVV10 without spin–orbit coupling or phonons, as the bare bands' conductivity masses, averaged over each edge's carriers at 300 K", "program": "The DFT code and BoltzTraP2 26.3.1", "known_error": "In our tests against HSE06 with spin–orbit coupling, r²SCAN's mean masses were 8% off for the electrons of 12 semiconductors and 13% off for the holes of nine, which were mostly too light."}, "notes": ["A carrier's mass is the harmonic mean over directions.", "The distance to the next band is the least at one k-point, among the states within 0.1 eV of the edge.", "Spin–orbit coupling on its heavy atoms can change the masses markedly.", "Coordinates of k are in the reciprocal axes of the conventional cell.", "The remaining notes are on the crystal's structure and ground state.", "The gap in r²SCAN+rVV10 is typically 20 to 30% too narrow, by our tests."], "values": {"electron_mass_mₑ": 0.3, "electron_masses_by_direction_mₑ": {"along b": 0.24, "at 3° from the normal to the ab plane": 0.29, "at 3° from a": 0.39}, "electron_density_of_states_mass_mₑ": 0.29, "effective_density_of_conduction_states_at_300_K_per_cm3": 3.9e+18, "conduction_bottom_at": "Γ", "distance_to_the_next_conduction_band_eV": 0.85, "hole_mass_mₑ": 0.98, "hole_masses_by_direction_mₑ": {"along b": 0.35, "at 5° from c": 6.9, "at 5° from the normal to the bc plane": 21}, "hole_density_of_states_mass_mₑ": 3.9, "effective_density_of_valence_states_at_300_K_per_cm3": 2e+20, "valence_top_at": "zone-boundary point k = (1, 0, 0)", "distance_to_the_next_valence_band_eV": 0.29}, "structure": {"cell": {"a": 13.418, "b": 3.979, "c": 7.119, "beta": 99.52}, "sites": [["Li", "2a", 0, 0, 0], ["In", "2a", 0.2673, 0, 0.7323], ["In", "2a", 0.5106, 0, 0.4942], ["S", "2a", 0.4524, 0, 0.8083], ["S", "2a", 0.7025, 0, 0.5371], ["S", "2a", 0.9495, 0, 0.3118], ["I", "2a", 0.2068, 0, 0.0783]], "relaxed_in": "r²SCAN+rVV10", "starting_structure": "a calculated one, made by putting other elements into a structure from the Materials Project or the Crystallography Open Database and relaxing it with the learned potential PET-OMat"}, "ground_state": {"method": "r²SCAN+rVV10", "program": "dft", "energy_above_hull_meV_per_atom": 47, "magnetic_order": "none"}, "notes_on_the_results": {"notes": ["The valence band comes within 0.02 eV of its top at Γ too."]}, "run_times": {"this_property": ["r²SCAN+rVV10 single point with band energies, 3 runs (7 atoms, 60 k-points): from 9 s (bands at 1 k-point) to 29 s (bands at 80 k-points) on 4 vCPUs (Intel Xeon), summing to 52 s.", "r²SCAN+rVV10 single point with band energies, 4 runs (7 atoms, 60 k-points): from 10 s (bands at 258 k-points) to 16 s (bands at 320 k-points) on 16 vCPUs (Intel Xeon), summing to 54 s.", "BoltzTraP2, band interpolation and Boltzmann transport (7 atoms, 3 bands, 530 irreducible k-points): 25 s on 4 vCPUs (AMD EPYC).", "Together these used 20 vCPU-minutes."]}}